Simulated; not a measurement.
{"formula": "Y2In", "space_group": "P6_3/mmc", "property": "phonon spectrum", "method": {"name": "harmonic phonons by finite displacements in r²SCAN", "program": "The DFT code for the forces and phonopy 4.13 for the interpolation, with our own scripts for the force constants and sums", "known_error": "In our tests on crystals that r²SCAN makes magnetic metals, the highest optical frequency at Γ, without any longitudinal shift, was typically 4% from the measured one and at worst 19% (12 crystals), but it gave a stable ferromagnet (hcp Co) a large imaginary mode in two programs."}, "notes": ["The force constants are from frozen waves at 8 distinct wavevectors, on a superlattice that is at least 10 Å across.", "In its magnetic state the force constants repeat in a cell 2 times the primitive one, in which modes are counted.", "The electrons are smeared by 0.15 eV, which weakens any anomaly that comes from the Fermi surface.", "The modes are counted in a larger cell than the crystal's primitive one, and each wave holds several of the crystal's own. So Γ, the zone's boundary and a wave that doubles the cell are here the larger cell's, and no frequency counts as the crystal's value at one of those.", "The sums over the modes are given whether or not the crystal survives to each temperature, and leave out anharmonicity, thermal expansion, the electrons' part and the spins' part.", "The k-points can move a metal's low modes far: in our tests a denser mesh raised one by half in one metal, and made a large imaginary one real in another.", "The spectrum is that of this magnetic state, and weak moments that the real metal lacks could hide an instability.", "An instability that the Fermi surface causes between the calculated wavevectors could be missed, as could a weak one to a uniform strain.", "The Debye temperature is that of a Debye spectrum with the same mean frequency, and can lie far from the usual one, which rests on the sound waves.", "Wavevectors q are in the reciprocal axes of the conventional cell.", "The remaining notes are on the crystal's structure and ground state.", "r²SCAN can give a metal moments that are too large, or that the real one lacks, and can choose the wrong order."], "caution": "Some of these results are doubtful; see the notes after them.", "structure": {"cell": {"a": 5.399, "c": 6.756}, "sites": [["Y", "2a", 0, 0, 0], ["Y", "2c", "1/3", "2/3", 0.25], ["In", "2d", "1/3", "2/3", 0.75]], "relaxed_in": "r²SCAN", "starting_structure": "a measured one from the Crystallography Open Database"}, "values": {"has_imaginary_modes": false, "highest_frequency_cm-1": 180, "dispersion_in_the_larger_cell_cm-1": {"(ζ, 0, 0)": {"ζ = 0": [0, 0, 0, 38, 56, 63, 65, 68, 74, 82, 84, 88, 97, 100, 102, 102, 104, 106, 108, 112, 116, 117, 120, 121, 128, 135, 135, 136, 147, 157, 158, 159, 169, 172, 174, 175], "ζ = 1/4*": [34, 39, 47, 55, 57, 60, 61, 66, 75, 80, 85, 86, 89, 90, 91, 98, 103, 104, 106, 109, 109, 112, 121, 123, 127, 131, 132, 134, 151, 156, 160, 162, 167, 170, 171, 178], "ζ = 1/2": [33, 33, 60, 60, 64, 64, 66, 66, 72, 72, 83, 83, 98, 98, 101, 101, 102, 102, 103, 103, 106, 106, 112, 112, 126, 126, 133, 133, 145, 145, 164, 164, 172, 172, 175, 175]}, "(ζ, ζ, 0)": {"ζ = 0": [0, 0, 0, 38, 56, 63, 65, 68, 74, 82, 84, 88, 97, 100, 102, 102, 104, 106, 108, 112, 116, 117, 120, 121, 128, 135, 135, 136, 147, 157, 158, 159, 169, 172, 174, 175], "ζ = 1/3*": [39, 43, 53, 53, 54, 60, 61, 65, 74, 77, 83, 85, 85, 86, 90, 95, 102, 102, 106, 106, 113, 114, 123, 125, 126, 128, 130, 134, 151, 153, 162, 162, 166, 167, 173, 180], "ζ = 1/2": [33, 33, 60, 60, 64, 64, 66, 66, 72, 72, 83, 83, 98, 98, 101, 101, 102, 102, 103, 103, 106, 106, 112, 112, 126, 126, 133, 133, 145, 145, 164, 164, 172, 172, 175, 175]}, "(0, 0, ζ)": {"ζ = 0": [0, 0, 0, 38, 56, 63, 65, 68, 74, 82, 84, 88, 97, 100, 102, 102, 104, 106, 108, 112, 116, 117, 120, 121, 128, 135, 135, 136, 147, 157, 158, 159, 169, 172, 174, 175], "ζ = 1/4*": [30, 31, 50, 52, 59, 60, 66, 74, 76, 76, 85, 89, 98, 98, 100, 101, 105, 109, 111, 112, 114, 117, 120, 120, 126, 131, 138, 143, 149, 157, 158, 160, 169, 171, 174, 175], "ζ = 1/2": [52, 52, 55, 55, 64, 64, 67, 67, 85, 85, 90, 90, 93, 93, 97, 97, 103, 103, 117, 117, 117, 117, 118, 118, 126, 126, 144, 144, 158, 158, 160, 160, 167, 167, 174, 174]}}, "density_of_states": {"bin_width_cm-1": 10, "percent_of_modes": [0, 0, 0, 1, 4, 7, 8, 4, 10, 10, 11, 9, 7, 5, 1, 7, 8, 6, 0]}, "mean_frequency_cm-1": 108, "mean_frequency_by_element_cm-1": {"Y": 113, "In": 98}, "debye_temperature_of_the_mean_frequency_K": 208, "widest_gap_cm-1": 0, "zero_point_energy_meV_per_atom": 20.1, "vibrational_free_energy_meV_per_atom": {"50 K": 19, "100 K": 12, "200 K": -15, "298 K": -55, "600 K": -220, "1000 K": -499}, "vibrational_entropy_J_per_K_mol_atoms": {"50 K": 6.8, "100 K": 18.3, "200 K": 33.7, "298 K": 43.3, "600 K": 60.5, "1000 K": 73.2}, "isochoric_heat_capacity_J_per_K_mol_atoms": {"50 K": 12.3, "100 K": 20.2, "200 K": 23.6, "298 K": 24.3, "600 K": 24.8, "1000 K": 24.9}, "isochoric_specific_heat_at_298_K_J_per_g_K": 0.249, "mean_on_site_force_constant_N_per_m": {"Y": 76, "In": 72}, "rms_displacement_along_one_axis_at_298_K_Å": {"Y": 0.106, "In": 0.101}, "rms_displacement_along_one_axis_at_0_K_Å": {"Y": 0.045, "In": 0.041}, "rms_displacement_by_axis_at_298_K_Å": {"Y": {"c": 0.105, "perpendicular to c": 0.107}, "In": {"c": 0.105, "perpendicular to c": 0.099}}}, "ground_state": {"method": "r²SCAN", "program": "dft", "energy_above_hull_meV_per_atom": 0, "magnetic_order": "antiferromagnetic", "kind_of_order_is_decided_in_this_method": false}, "notes_on_the_results": {"notes": ["Those differ slightly, which adds to the error of any difference between the runs, and can by itself fail a check.", "At Γ the optical modes are at 38, 56, 63, 65, 68, 74, 82, 84, 88, 97, 100, 102, 102, 104, 106, 108, 112, 116, 117, 120, 121, 128, 135, 135, 136, 147, 157, 158, 159, 169, 172, 174 and 175 cm⁻¹.", "On the zone's boundary, where a wave doubles the cell, the lowest mode at each point is 30 cm⁻¹ at q = (1/4, 0, 0), 33 cm⁻¹ at q = (1/2, 0, 0), 44 cm⁻¹ at q = (1/4, 1/4, 0), 51 cm⁻¹ at q = (1/4, 1/4, 1/2), 53 cm⁻¹ at q = (0, 0, 1/2), 56 cm⁻¹ at q = (1/4, 0, 1/2) and 56 cm⁻¹ at q = (1/2, 0, 1/2). The softest has 63% of its kinetic energy on Y and 37% on In, and moves the atoms mostly perpendicular to c.", "The spectrum has no gap wider than 6 cm⁻¹.", "The forces are those of its calculated antiferromagnetic order at 0 K.", "The dispersion's lines are in the reciprocal axes of the conventional cell, and run from Γ up to the wave that doubles the cell in which modes are counted, so each point also has the modes that are folded onto it. A point with * is interpolated, which is least sure for the lowest branches, and can make a real mode imaginary. The moments make some equivalent directions unlike. Each line is only one of those, and its indices don't say which.", "The remaining notes are on the crystal's structure and ground state.", "The magnetic order is undecided, since the lowest states are too close to rank with confidence.", "In its magnetic order, a distortion strains the crystal by up to 0.3% and shifts atoms by up to 0.09 Å, which is averaged out in the structure that is given."]}, "run_times": {"this_property": ["r²SCAN single point, 19 runs (24 atoms, 144 k-points, spin-polarised): 57 s to 4.7 min each on 16 vCPUs (AMD EPYC), summing to 57 min.", "r²SCAN single point, 34 runs (48 atoms, 72 k-points, spin-polarised): 18 to 25 min each on 16 vCPUs (AMD EPYC), summing to 12 h.", "phonopy, phonon spectrum and thermal properties from given force constants (12 atoms): 2 s on 4 vCPUs (Intel Xeon).", "phonopy, phonon density of states from given force constants (12 atoms): 1 s on 4 vCPUs (Intel Xeon).", "phonopy, phonon dispersion from given force constants (12 atoms): 1 s on 4 vCPUs (Intel Xeon).", "Together these used 202 vCPU-hours."]}}